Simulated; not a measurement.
{"formula": "CaGa2TeO6", "space_group": "C2/c", "property": "lattice thermal conductivity", "of": {"temperature_K": 300}, "method": {"name": "harmonic phonons by finite displacements in r²SCAN", "program": "Our DFT code for the forces and phonopy 4.13 for the interpolation, with our own scripts for the force constants and sums", "known_error": "In our tests of r²SCAN, 11 of 136 crystals with a measured structure had an imaginary mode, and in 7 crystals whose lowest mode was at 20i to 73i cm⁻¹, VASP's lay within 9 cm⁻¹ of it."}, "notes": ["The values leave out spin–orbit coupling.", "The remaining notes are on the crystal's structure and ground state.", "The gap in r²SCAN is typically 20 to 30% too narrow, by our tests."], "caution": "Some of these results are doubtful; see the notes after them.", "structure": {"cell": {"a": 10.372, "b": 9.229, "c": 5.845, "beta": 105.66}, "sites": [["Ca", "4e", 0, 0.0985, 0.25], ["Ga", "8f", 0.208, 0.4092, 0.2448], ["Te", "4e", 0, 0.7189, 0.25], ["O", "8f", 0.1032, 0.1244, 0.6601], ["O", "8f", 0.1189, 0.2503, 0.09], ["O", "8f", 0.1766, 0.4393, 0.5343]], "relaxed_in": "r²SCAN", "starting_structure": "a calculated one from the Alexandria database"}, "values": {"conductivity_W_per_m_K": null}, "ground_state": {"method": "r²SCAN", "program": "our DFT code", "energy_above_hull_meV_per_atom": 84, "magnetic_order": "none"}, "notes_on_the_results": {"notes": ["No conductivity was calculated, since the Boltzmann equation needs every phonon to be real.", "There are imaginary modes at 3 of the 6 wavevectors that were calculated. The lowest calculated mode is 64i cm⁻¹ at Γ. It has 39% of its kinetic energy on Ca, 30% on O and 25% on Ga. Ca moves furthest. So the crystal would distort at 0 K, unless zero-point motion prevents it. Heat can make such a structure stable, which harmonic phonons can't show."]}, "run_times": {"this_property": ["Our DFT code, r²SCAN single point (20 atoms, 64 k-points): 26 s on 4 vCPUs (AMD EPYC).", "Our DFT code, r²SCAN single point, 141 runs: from 8 s (20 atoms, 64 k-points) to 57 s (40 atoms, 32 k-points) on 16 vCPUs, summing to 48 min.", "Our DFT code, r²SCAN DFPT permittivity and Born charges with their ground state (20 atoms, 40 k-points, further k-points of its own for the field's response): 18 s on 16 vCPUs (AMD EPYC).", "phonopy, phonon spectrum and thermal properties from given force constants (20 atoms): 6 s on 4 vCPUs (AMD EPYC).", "phonopy, phonon density of states from given force constants (20 atoms): 3 s on 4 vCPUs (AMD EPYC).", "Together these used 13 vCPU-hours."]}}